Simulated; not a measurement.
{"formula": "Li3Ni4SbO8", "space_group": "C2/m", "property": "band gap", "method": {"name": "HSE06, without phonons or spin–orbit coupling, but for the values that name the coupling", "program": "dft", "known_error": "In our tests on 44 magnetic insulators of 3d metals, HSE06 missed the measured gap, mostly an edge of absorption, by 0.7 eV on average, and was usually too wide."}, "notes": ["Excitations within a partly filled d shell can absorb light far below this gap.", "That is with the moments along c, and is only an estimate, since a magnet's band edges may be other states in the two methods.", "The remaining notes are on the crystal's structure and ground state.", "r²SCAN+U can choose the wrong magnetic order, or give one to a crystal that really has none."], "structure": {"cell": {"a": 10.179, "b": 6.018, "c": 6.016, "beta": 125.59}, "sites": [["Li", "2a", 0, 0, 0], ["Li", "4f", 0.25, 0.25, 0.5], ["Ni", "2b", 0, 0.5, 0], ["Ni", "2c", 0, 0, 0.5], ["Ni", "4e", 0.25, 0.25, 0], ["Sb", "2d", 0, 0.5, 0.5], ["O", "4i", 0.25, 0, 0.7669], ["O", "4i", 0.2611, 0, 0.2563], ["O", "8j", 0.0015, 0.2644, 0.2659]], "relaxed_in": "r²SCAN+U (U = 2.4 eV on Ni)", "starting_structure": "a calculated one from the Materials Project"}, "values": {"band_gap_eV": 3.29, "gap_type": "direct", "valence_top_at": "Γ", "conduction_bottom_at": "Γ", "least_direct_gap_eV": 3.29, "band_gap_with_spin_orbit_eV": 3.29, "sizes_of_the_largest_moments_within_atomic_spheres_μB": {"Ni": 1.7, "O": 0.1}}, "ground_state": {"method": "r²SCAN+U", "program": "dft", "energy_above_hull_meV_per_atom": 38, "band_gap_eV": 2.29, "band_gap_with_spin_orbit_eV": 2.29, "magnetic_order": "ferrimagnetic"}, "notes_on_the_results": {"notes": ["Both edges belong to the majority spin.", "Spin–orbit coupling doesn't change the gap in r²SCAN+U on this structure, and so is taken not to change HSE06's."]}, "run_times": {"this_property": ["HSE06 single point with band energies (16 atoms, 48 k-points, bands at 4 k-points, spin-polarised): 48 s on 16 vCPUs (Intel Xeon)."]}}